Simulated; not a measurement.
{"formula": "AgGeSiP3", "space_group": "Cm", "property": "electronic permittivity and Born charges", "method": {"name": "HSE06 perturbation theory, with the ions held, on the structure from r²SCAN", "program": "dft", "known_error": "In our tests of HSE06 on 19 crystals without moments, the electronic permittivity was typically 2% from the measured one, and at worst 35% too low."}, "notes": ["HSE06, or a U, can also open a gap in a crystal that is really a metal, and an insulator's response then doesn't apply to it.", "The structure's stability wasn't tested in HSE06."], "caution": "Some of these results are doubtful; see the notes after them.", "values": {"electronic_permittivity": null, "refractive_index": null, "principal_refractive_indices": null, "birefringence": null, "reflectance_below_the_gap": null, "electronic_polarisability_Å3_per_formula_unit": null, "electronic_permittivity_tensor": null, "born_charges_e": null}, "structure": {"cell": {"a": 12.743, "b": 3.753, "c": 5.608, "beta": 115.89}, "sites": [["Ag", "2a", 0, 0, 0], ["Ge", "2a", 0.3336, 0, 0.3368], ["Si", "2a", 0.6635, 0, 0.665], ["P", "2a", 0.1735, 0, 0.9139], ["P", "2a", 0.5033, 0, 0.2928], ["P", "2a", 0.8218, 0, 0.5803]], "relaxed_in": "r²SCAN", "starting_structure": "a calculated one from the Open Quantum Materials Database"}, "ground_state": {"method": "r²SCAN", "program": "dft", "energy_above_hull_meV_per_atom": 22, "magnetic_order": "none"}, "notes_on_the_results": {"notes": ["The numbers that follow are only as calculated, and are too unsure to count as results. The response to a field didn't converge with the k-points of our usual mesh, and a run on a finer one gave no result.", "Electronic permittivity ε∞, with the ions held: 10.25 along b, and from 10.67 to 10.93 in the plane of a and c, with a mean of 10.62. Well below the gap and above the vibrations, the mean gives a refractive index of 3.258, and the birefringence is 0.104.", "Born charges in e, as means over directions: Ag +0.45 (principal values +0.07, +0.51 and +0.79), Ge +2.39, Si +2.34 (principal values +2.08, +2.30 and +2.64), P1 −1.71 (principal values −2.24, −1.76 and −1.14), P2 −1.77 (principal values −2.57, −1.56 and −1.19), P3 −1.70 (principal values −2.07, −2.03 and −1.01).", "The crystal has no gap in r²SCAN, and a separate run found one of 0.31 eV in HSE06.", "Where the gap without exact exchange is narrow or closed, as it is here, HSE06's electronic permittivity can be far off.", "The remaining notes are on the crystal's structure and ground state.", "The ground state's bands, in r²SCAN, touch or overlap only slightly, and that functional can close a real gap."]}, "run_times": {"this_property": ["HSE06 single point (6 atoms, 64 k-points): 11 s on 16 vCPUs (AMD EPYC).", "HSE06 DFPT permittivity and Born charges with their ground state (6 atoms, 64 k-points): 14 min on 16 vCPUs (AMD EPYC).", "HSE06 DFPT permittivity and Born charges with their ground state, with its SCF unconverged, 2 runs (6 atoms, 243 k-points): 24 to 39 s each on 32 vCPUs (AMD EPYC).", "Together these used 4.3 vCPU-hours."]}}